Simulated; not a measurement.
{"formula": "ZnGaAlTe3Se", "space_group": "P1", "property": "infrared spectrum", "method": {"name": "r²SCAN+rVV10, from the harmonic vibrations at Γ and the Born charges, with the response to a field in r²SCAN", "program": "dft", "known_error": "In our tests of r²SCAN on 200 measured infrared and Raman lines of 41 crystals, half of the frequencies were within 1.6% and nine in ten within 7%, soft ones worst, but no intensity was compared with a measurement."}, "notes": ["By symmetry, the optical modes are 18A, seen in both Raman and infrared spectra.", "Only a few kinds of bond are examined in naming a mode's motion, so it may also stretch others.", "The lines are at their harmonic, transverse frequencies. Stability away from Γ wasn't calculated. Intensities are areas, averaged over directions and for a mole of the formula as it's written. A relative one has the largest as 100. Only the main shares of the kinetic energy are given.", "The values leave out spin–orbit coupling.", "The remaining notes are on the crystal's structure and ground state.", "The gap in r²SCAN+rVV10 is typically 20 to 30% too narrow, by our tests.", "With spin–orbit coupling a gap in r²SCAN+rVV10 is usually too narrow, so it needn't be nearer the real one than the gap without."], "caution": "Some of these results are doubtful; see the notes after them.", "structure": {"cell": {"a": 5.88, "b": 5.888, "c": 7.097, "alpha": 114.34, "beta": 113.47, "gamma": 90.9}, "sites": [["Zn", "1a", 0, 0, 0], ["Ga", "1a", 0.7545, 0.2795, 0.5137], ["Al", "1a", 0.5208, 0.5218, 0.9972], ["Te", "1a", 0.1401, 0.1224, 0.7361], ["Te", "1a", 0.3795, 0.8783, 0.2717], ["Te", "1a", 0.9107, 0.4169, 0.2707], ["Se", "1a", 0.6247, 0.6392, 0.7482]], "relaxed_in": "r²SCAN+rVV10", "starting_structure": "a calculated one from the Open Quantum Materials Database"}, "values": {"infrared_active_lines": 18, "strongest_line_cm-1": 303, "its_intensity_km_per_mol": 278, "total_intensity_km_per_mol": 1534, "highest_polar_longitudinal_frequency_cm-1": 356, "lines": [{"frequency_cm-1": 65, "symmetry": "A", "relative_intensity": 0, "raman_active": true, "kinetic_energy": "Te 60%, Zn 22%"}, {"frequency_cm-1": 68, "symmetry": "A", "relative_intensity": 1, "raman_active": true, "kinetic_energy": "Te 57%, Zn 20%"}, {"frequency_cm-1": 85, "symmetry": "A", "relative_intensity": 0, "raman_active": true, "kinetic_energy": "Te 65%, Zn 16%"}, {"frequency_cm-1": 88, "symmetry": "A", "relative_intensity": 0, "raman_active": true, "kinetic_energy": "Te 62%, Zn 20%"}, {"frequency_cm-1": 93, "symmetry": "A", "relative_intensity": 0, "raman_active": true, "kinetic_energy": "Te 50%, Se 23%"}, {"frequency_cm-1": 102, "symmetry": "A", "relative_intensity": 9, "raman_active": true, "kinetic_energy": "Te 72%, Ga 19%"}, {"frequency_cm-1": 116, "symmetry": "A", "relative_intensity": 2, "raman_active": true, "kinetic_energy": "Se 49%, Te 45%"}, {"frequency_cm-1": 146, "symmetry": "A", "relative_intensity": 1, "raman_active": true, "kinetic_energy": "Te 72%, Se 20%"}, {"frequency_cm-1": 161, "symmetry": "A", "relative_intensity": 0, "raman_active": true, "kinetic_energy": "Te 66%, Se 28%"}, {"frequency_cm-1": 170, "symmetry": "A", "relative_intensity": 35, "raman_active": true, "kinetic_energy": "Zn 62%, Te 32%"}, {"frequency_cm-1": 174, "symmetry": "A", "relative_intensity": 32, "raman_active": true, "kinetic_energy": "Zn 61%, Te 32%"}, {"frequency_cm-1": 192, "symmetry": "A", "relative_intensity": 75, "raman_active": true, "kinetic_energy": "Ga 49%, Te 30%"}, {"frequency_cm-1": 197, "symmetry": "A", "relative_intensity": 5, "raman_active": true, "kinetic_energy": "Zn 41%, Se 27%, Te 17%"}, {"frequency_cm-1": 213, "symmetry": "A", "relative_intensity": 43, "raman_active": true, "kinetic_energy": "Ga 71%, Te 28%"}, {"frequency_cm-1": 224, "symmetry": "A", "relative_intensity": 52, "raman_active": true, "kinetic_energy": "Ga 57%, Se 38%", "motion": "stretches Ga–Se"}, {"frequency_cm-1": 303, "symmetry": "A", "relative_intensity": 100, "raman_active": true, "kinetic_energy": "Al 87%"}, {"frequency_cm-1": 311, "symmetry": "A", "relative_intensity": 100, "raman_active": true, "kinetic_energy": "Al 87%"}, {"frequency_cm-1": 342, "symmetry": "A", "relative_intensity": 94, "raman_active": true, "kinetic_energy": "Al 84%", "motion": "stretches Al–Se"}]}, "ground_state": {"method": "r²SCAN+rVV10", "program": "dft", "energy_above_hull_meV_per_atom": 27, "magnetic_order": "none"}, "notes_on_the_results": {"notes": ["The second strongest line, at 311 cm⁻¹, is 100% as strong as the strongest, so a small error could make them change places.", "The Born charges, as means over directions and each element's atoms, are 2.05 for Zn, 2.57 for Ga, 2.43 for Al, −1.63 for Te and −2.15 for Se. A line's dipole needn't follow from the mean Born charges, since their principal values run from −2.22 to −0.80 for Te and from −2.74 to −1.30 for Se."]}, "run_times": {"this_property": ["r²SCAN+rVV10 finite-difference Γ-point phonons with their ground state (7 atoms, 96 k-points): 2.1 min on 16 vCPUs (AMD EPYC).", "r²SCAN DFPT permittivity and Born charges with their ground state (7 atoms, 96 k-points, 180-point k-mesh for the density and further k-points of its own for the field's response): 63 s on 16 vCPUs (AMD EPYC).", "Together these used 51 vCPU-minutes."]}}